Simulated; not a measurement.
{"material": "amorphous SiO₂/largely crystalline HfO₂ with an oxide layer of 75% Mo and 25% Ge", "family": "dipole layers between amorphous silica and largely crystalline hafnia", "design": {"dopant": "Ge", "codopant": "Mo", "share": 75}, "added_cations_1e14_per_cm2": {"Ge": 1.81, "Mo": 5.44}, "method": "Learned potentials made this structure. NEP89 quenched the two films, and PET-MAD relaxed them, and then, with every mass set to 25 u, melted the middle of the stack at 5000 K, held it at 3200 K for 4.5 ps, cooled it to 1400 K in 9 ps and then to 100 K, and relaxed it. r²SCAN at 500 eV (PAW, Γ point, dipole correction) then relaxed it for up to 12 steps, towards 0.12 eV/Å. Atoms tagged 0 stayed where the potentials put them, and those tagged 2 moved as one body. The undoped stacks' and crystalline oxides' values were calculated beforehand in the DFT code, with the same PAW files. A threshold shift is the vacuum step of a blank, which is the same stack with a layer of HfO₂, less this stack's.", "check_against_measurements": "This method missed its check: for six elements, differences between mean shifts were 0.32 V off, where 0.25 was allowed and predicting no change gives 0.44. That supports a large change's direction, and not its size. The other quantities are unchecked. No measured shift was compared for Ge. No measured shift was compared for Mo.", "limits": "There is no silicon channel, gate metal or fixed charge, and the layer was put at the interface by hand. The potentials have no explicit long-range electrostatics. PET-MAD's energies favour large dipoles more than r²SCAN's do, so it probably exaggerates differences between layers. The slab's free faces can set its gap. The melt's height is fixed by an assumed volume for each oxide, which the added thickness mostly repeats.", "note": "This is one small glass. Its step scatters from glass to glass by 0.6 to 1.2 V, depending on the layer, so only the mean of many is a prediction. A state's shares are as the DFT code divides it among the atoms, and another division would give other shares.", "zero_of_the_shifts": "The blank only adds HfO₂ to HfO₂, which should shift nothing, yet its vacuum step lies 0.26 ± 0.05 V from that of the stack with no layer, for an unknown cause. So the zero of these shifts is unsure by about that much, and those from the blank were mostly more negative than the measured ones. This layer's mean shift is negative from the blank and positive from the stack with no layer, so the calculation doesn't show which way it moves a threshold.", "threshold_shift_of_all_cells_V": {"mean": -0.179, "standard_error": 0.084, "cells": 123, "mean_from_the_stack_with_no_layer": 0.086}, "r2SCAN": {"vacuum_step_hafnia_less_silica_eV": -2.897, "slab_gap_eV": 0.273, "highest_filled_state_shares": {"Si": 0.01, "O": 0.93, "Hf": 0.0, "Ge": 0.06, "Mo": 0.01}, "lowest_empty_state_shares": {"Si": 0.0, "O": 0.32, "Hf": 0.04, "Ge": 0.0, "Mo": 0.64}, "threshold_shift_V": 1.501, "largest_force_left_eV_per_angstrom": 0.096, "dopants": {"Ge": {"effective_coordination_number": 4.25, "oxygen_bond_angstrom": 1.786, "share_of_its_oxygens_on_Si": 0.22, "share_of_its_oxygens_on_Hf": 0.44}, "Mo": {"effective_coordination_number": 3.98, "oxygen_bond_angstrom": 1.789, "share_of_its_oxygens_on_Si": 0.08, "share_of_its_oxygens_on_Hf": 0.56}}, "Si_O_Si_bridges": 46, "oxygens_on_one_Si": 4, "O_O_bonds": 0}, "structure_from_the_learned_potentials": {"cell_angstrom": [10.5, 10.5, 30.0], "elements": "Si O O Si O O O O O O O O O O Si O O O O Si O Si O Si O O O Si O O Si O Si Si O O O O O Si O O Si Si Si Si Si O O O O O O Si Si O O O Si Si Si Si O O O O O O Si Si O O O O Hf O O Hf Hf O O Hf O O O O O Hf Hf O O Hf Hf O O Hf O O O O O Hf O O O Hf Hf Hf O O Hf O O O Hf O O O O O O O O Hf O Hf Hf Hf Hf O O O O O O O O Hf Hf Hf Hf O O O Ge Mo Ge O O Mo O Mo Mo O O O O O O O O O O O O Mo Mo O O O O O O O", "tags": "100111110011010010000000101011011001100100010100000110010011110011111001221221222221111112221121211121212221121212221122112211212111221212221111111111111111111111111111111111", "positions_angstrom": [[5.368, 5.31, 9.719], [6.033, 1.217, 6.122], [3.886, 8.082, 8.438], [3.049, 4.334, 11.623], [1.375, 1.061, 11.756], [0.159, 6.583, 11.613], [10.317, 0.499, 9.549], [6.722, 4.576, 10.229], [4.447, 2.524, 7.849], [1.002, 2.716, 5.086], [3.369, 2.851, 12.209], [7.469, 2.288, 10.985], [8.086, 0.843, 7.808], [1.59, 7.823, 9.653], [3.244, 1.565, 8.378], [6.092, 9.52, 7.654], [1.441, 4.318, 11.384], [9.304, 9.105, 7.857], [6.905, 5.936, 5.851], [1.547, 9.244, 5.689], [5.449, 5.414, 8.101], [9.769, 4.477, 8.318], [0.288, 3.91, 7.218], [2.596, 6.413, 5.812], [8.16, 7.73, 11.06], [10.462, 9.365, 5.41], [7.938, 10.275, 10.06], [6.982, 0.121, 6.824], [3.32, 5.453, 12.779], [3.988, 4.628, 10.313], [2.14, 1.703, 5.7], [9.179, 4.353, 11.404], [2.661, 6.781, 13.444], [4.805, 9.402, 8.625], [7.857, 9.764, 5.756], [8.83, 3.38, 9.042], [2.24, 7.823, 12.296], [8.753, 5.523, 7.628], [1.642, 5.239, 5.214], [2.913, 1.468, 11.502], [5.622, 3.816, 5.95], [9.032, 7.354, 5.793], [8.516, 5.862, 6.064], [7.817, 0.759, 11.348], [4.952, 2.414, 6.298], [0.081, 0.292, 11.181], [9.152, 8.893, 6.222], [4.192, 6.049, 5.793], [2.104, 0.169, 5.148], [2.278, 7.878, 5.107], [9.487, 4.816, 5.203], [2.944, 1.819, 9.915], [0.249, 9.218, 11.414], [5.515, 5.344, 6.465], [2.284, 7.912, 8.19], [5.267, 9.626, 10.145], [2.138, 6.531, 7.367], [2.01, 1.713, 7.336], [8.969, 10.404, 8.816], [1.041, 7.864, 11.185], [0.069, 5.101, 11.004], [8.037, 3.672, 10.439], [3.814, 0.082, 8.216], [1.738, 9.137, 7.293], [0.14, 5.257, 9.403], [9.288, 0.78, 12.029], [5.413, 6.786, 10.354], [6.545, 0.287, 12.21], [5.251, 9.934, 11.731], [0.465, 4.179, 5.628], [3.65, 2.209, 5.351], [3.889, 0.272, 12.009], [7.28, 10.123, 24.848], [2.033, 3.112, 24.866], [7.375, 8.205, 20.731], [2.033, 10.116, 24.853], [4.476, 6.609, 24.914], [2.164, 8.355, 20.733], [5.905, 3.112, 23.374], [9.72, 3.116, 24.912], [7.28, 3.119, 24.842], [0.66, 10.117, 23.382], [9.722, 6.619, 24.905], [5.43, 5.474, 15.261], [1.462, 2.016, 18.874], [0.339, 8.389, 19.471], [3.657, 4.566, 19.651], [6.576, 8.27, 17.418], [7.516, 4.86, 20.795], [2.032, 6.619, 24.864], [4.476, 3.106, 24.909], [0.662, 3.118, 23.391], [2.062, 5.069, 20.848], [4.904, 9.734, 17.589], [10.045, 4.866, 23.096], [10.167, 3.164, 19.168], [2.069, 8.364, 22.902], [4.716, 7.206, 17.526], [6.24, 10.155, 21.271], [6.373, 1.321, 19.313], [7.317, 8.366, 22.897], [9.864, 6.651, 19.028], [10.043, 8.368, 23.09], [3.448, 6.71, 21.172], [2.072, 4.869, 22.909], [8.575, 8.367, 24.479], [3.324, 1.359, 24.487], [7.724, 1.384, 20.821], [0.886, 10.148, 21.119], [7.318, 4.874, 22.893], [4.867, 10.39, 19.769], [4.475, 10.109, 24.912], [8.617, 9.828, 20.698], [9.722, 10.117, 24.905], [8.572, 1.367, 24.476], [7.315, 1.367, 22.89], [6.126, 6.549, 21.254], [0.57, 5.012, 19.494], [10.044, 1.37, 23.092], [4.789, 1.36, 23.09], [3.964, 1.74, 20.189], [5.722, 8.372, 19.511], [4.794, 4.863, 23.099], [3.324, 8.359, 24.488], [6.195, 3.142, 21.177], [4.679, 6.42, 19.622], [8.572, 4.866, 24.479], [2.145, 1.302, 20.752], [5.906, 10.112, 23.379], [1.216, 3.115, 21.21], [1.927, 1.37, 16.053], [3.462, 9.946, 21.187], [2.068, 1.371, 22.902], [4.792, 8.36, 23.096], [0.929, 6.71, 21.308], [7.282, 6.618, 24.858], [8.726, 3.256, 20.764], [0.663, 6.617, 23.387], [5.911, 6.613, 23.384], [3.327, 4.86, 24.492], [5.174, 3.12, 19.208], [3.842, 2.448, 17.721], [9.441, 0.933, 15.385], [8.692, 6.549, 20.762], [6.617, 7.366, 11.492], [0.849, 5.17, 15.835], [10.103, 10.019, 19.747], [9.716, 1.28, 19.994], [6.136, 3.37, 17.37], [5.585, 6.878, 14.355], [8.684, 2.309, 17.783], [8.887, 0.707, 16.946], [3.37, 8.62, 17.626], [10.119, 10.276, 17.918], [1.576, 6.398, 14.607], [8.699, 4.778, 18.68], [2.771, 7.322, 18.945], [3.852, 7.495, 14.291], [5.483, 8.484, 12.441], [6.505, 6.219, 12.939], [8.172, 7.956, 18.725], [7.478, 10.103, 16.956], [10.411, 4.363, 14.727], [10.45, 6.259, 17.024], [0.478, 3.628, 17.249], [7.47, 4.547, 17.18], [2.182, 2.633, 17.118], [6.466, 8.076, 15.346], [6.151, 4.987, 19.286], [2.489, 4.247, 16.09], [2.401, 8.678, 16.267], [7.128, 6.284, 17.086], [8.148, 4.18, 15.702], [2.751, 9.821, 18.909]]}, "structure_after_r2SCAN": {"cell_angstrom": [10.5, 10.5, 30.0], "elements": "Si O O Si O O O O O O O O O O Si O O O O Si O Si O Si O O O Si O O Si O Si Si O O O O O Si O O Si Si Si Si Si O O O O O O Si Si O O O Si Si Si Si O O O O O O Si Si O O O O Hf O O Hf Hf O O Hf O O O O O Hf Hf O O Hf Hf O O Hf O O O O O Hf O O O Hf Hf Hf O O Hf O O O Hf O O O O O O O O Hf O Hf Hf Hf Hf O O O O O O O O Hf Hf Hf Hf O O O Ge Mo Ge O O Mo O Mo Mo O O O O O O O O O O O O Mo Mo O O O O O O O", "tags": "100111110011010010000000101011011001100100010100000110010011110011111001221221222221111112221121211121212221121212221122112211212111221212221111111111111111111111111111111111", "positions_angstrom": [[5.435, 5.273, 9.713], [6.033, 1.217, 6.122], [3.886, 8.082, 8.438], [3.134, 4.246, 11.601], [1.322, 1.081, 11.781], [0.256, 6.551, 11.648], [10.287, 0.396, 9.626], [6.81, 4.571, 10.212], [4.447, 2.524, 7.849], [1.002, 2.716, 5.086], [3.388, 2.764, 12.223], [7.559, 2.302, 11.065], [8.086, 0.843, 7.808], [1.592, 7.831, 9.655], [3.244, 1.565, 8.378], [6.092, 9.52, 7.654], [1.536, 4.308, 11.331], [9.304, 9.105, 7.857], [6.905, 5.936, 5.851], [1.547, 9.244, 5.689], [5.449, 5.414, 8.101], [9.769, 4.477, 8.318], [0.288, 3.91, 7.218], [2.596, 6.413, 5.812], [8.231, 7.754, 10.914], [10.462, 9.365, 5.41], [7.868, 10.307, 10.048], [6.982, 0.121, 6.824], [3.456, 5.335, 12.777], [4.096, 4.525, 10.317], [2.14, 1.703, 5.7], [9.269, 4.335, 11.425], [2.848, 6.703, 13.386], [4.805, 9.402, 8.625], [7.857, 9.764, 5.756], [8.885, 3.353, 9.064], [2.422, 7.723, 12.23], [8.753, 5.523, 7.628], [1.642, 5.239, 5.214], [2.876, 1.407, 11.499], [5.622, 3.816, 5.95], [9.032, 7.354, 5.793], [8.516, 5.862, 6.064], [7.795, 0.743, 11.366], [4.952, 2.414, 6.298], [0.066, 0.212, 11.248], [9.152, 8.893, 6.222], [4.192, 6.049, 5.793], [2.104, 0.169, 5.148], [2.278, 7.878, 5.107], [9.487, 4.816, 5.203], [2.918, 1.784, 9.921], [0.389, 9.178, 11.559], [5.515, 5.344, 6.465], [2.284, 7.912, 8.19], [5.27, 9.59, 10.147], [2.138, 6.531, 7.367], [2.01, 1.713, 7.336], [8.938, 10.382, 8.829], [1.14, 7.827, 11.208], [0.148, 5.088, 10.994], [8.115, 3.664, 10.466], [3.814, 0.082, 8.216], [1.738, 9.137, 7.293], [0.147, 5.267, 9.399], [9.242, 0.622, 12.092], [5.438, 6.738, 10.382], [6.477, 0.332, 12.199], [5.233, 9.907, 11.724], [0.465, 4.179, 5.628], [3.65, 2.209, 5.351], [3.822, 0.173, 11.992], [7.525, 10.173, 24.786], [2.277, 3.162, 24.803], [7.586, 8.247, 20.646], [2.278, 10.166, 24.791], [4.721, 6.659, 24.852], [2.371, 8.394, 20.667], [6.15, 3.162, 23.311], [9.965, 3.166, 24.849], [7.525, 3.169, 24.779], [0.905, 10.167, 23.319], [9.966, 6.669, 24.843], [5.783, 5.445, 15.237], [1.679, 2.108, 18.818], [0.515, 8.421, 19.418], [3.856, 4.613, 19.587], [6.754, 8.335, 17.317], [7.726, 4.908, 20.72], [2.277, 6.669, 24.801], [4.721, 3.156, 24.847], [0.907, 3.168, 23.328], [2.259, 5.112, 20.771], [5.09, 9.793, 17.538], [10.29, 4.916, 23.034], [10.364, 3.209, 19.073], [2.313, 8.414, 22.839], [4.898, 7.251, 17.48], [6.458, 10.206, 21.212], [6.578, 1.368, 19.26], [7.562, 8.416, 22.834], [10.039, 6.698, 18.9], [10.288, 8.418, 23.028], [3.663, 6.752, 21.111], [2.316, 4.919, 22.846], [8.82, 8.417, 24.416], [3.569, 1.409, 24.424], [7.941, 1.428, 20.75], [1.096, 10.188, 21.056], [7.563, 4.924, 22.83], [5.074, 10.429, 19.717], [4.72, 10.159, 24.85], [8.817, 9.883, 20.605], [9.966, 10.167, 24.842], [8.816, 1.417, 24.413], [7.56, 1.417, 22.828], [6.344, 6.595, 21.193], [0.75, 5.068, 19.436], [10.289, 1.42, 23.029], [5.034, 1.41, 23.028], [4.17, 1.778, 20.133], [5.919, 8.418, 19.463], [5.039, 4.913, 23.036], [3.569, 8.409, 24.425], [6.406, 3.192, 21.124], [4.881, 6.473, 19.558], [8.817, 4.916, 24.416], [2.35, 1.347, 20.673], [6.151, 10.162, 23.317], [1.452, 3.166, 21.169], [2.103, 1.36, 16.029], [3.68, 9.984, 21.129], [2.313, 1.421, 22.84], [5.037, 8.41, 23.034], [1.152, 6.76, 21.26], [7.527, 6.668, 24.795], [8.932, 3.305, 20.687], [0.908, 6.667, 23.324], [6.156, 6.663, 23.322], [3.572, 4.91, 24.43], [5.366, 3.163, 19.143], [4.043, 2.481, 17.664], [9.612, 0.926, 15.291], [8.895, 6.587, 20.672], [6.706, 7.405, 11.393], [0.994, 5.165, 15.745], [10.319, 10.071, 19.67], [9.948, 1.334, 19.946], [6.347, 3.386, 17.333], [5.808, 6.846, 14.293], [8.917, 2.324, 17.709], [9.092, 0.727, 16.864], [3.558, 8.681, 17.59], [10.348, 10.336, 17.846], [1.733, 6.384, 14.551], [8.875, 4.812, 18.597], [2.96, 7.363, 18.897], [4.041, 7.359, 14.272], [5.57, 8.467, 12.425], [6.723, 6.252, 12.876], [8.359, 8.019, 18.658], [7.66, 10.162, 16.924], [10.534, 4.385, 14.641], [10.608, 6.278, 16.932], [0.68, 3.671, 17.176], [7.63, 4.615, 17.109], [2.396, 2.672, 17.022], [6.644, 8.098, 15.286], [6.35, 5.034, 19.221], [2.657, 4.217, 15.937], [2.59, 8.715, 16.226], [7.35, 6.365, 17.058], [8.34, 4.223, 15.657], [2.91, 9.886, 18.855]]}, "run_times": ["melt and quench of 2 cells with the learned potential PET-MAD, 64 runs (174 atoms): 3,781 to 7,024 s each on 4 vCPUs (AMD EPYC, Intel Xeon).", "r²SCAN relaxation, 128 runs (174 atoms): 132 to 1,080 s each on 16 vCPUs (AMD EPYC, Intel Xeon).", "HSE06 single point, 3 runs (174 atoms): 662 to 1,084 s each on 16 vCPUs (AMD EPYC, Intel Xeon)."]}